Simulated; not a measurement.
{"film": "amorphous Ga–Zn oxide (Ga:Zn = 1:1)", "defect": "one added H", "series": "Added H atoms in amorphous Ga–Zn oxide (Ga:Zn = 1:1), from site to site", "method": "Plane-wave PAW DFT in our DFT code, at the one k-point (¼, ¼, ¼) and at the film's own fixed lattice. r²SCAN found the structures, with the middle of a smooth cutoff at 330 eV in the searches and then at 540 eV. HSE06, DD-PBE0 and HISS are single points at those structures, at 510 eV. DD-PBE0 has 1/ε∞ = 0.306 of exact exchange, by the film's calculated ε∞, and HISS is a double range-separated hybrid. An even number of electrons was relaxed without spin, and then tested for a lower magnetic state in r²SCAN, but in the hybrids only at saddles with a narrow gap. \"HSE06, relaxed\" is no single point, but has each structure converged again in HSE06. At each charge DFT relaxed starting structures about the site, and for a full shell that stayed there a learned potential proposed more. The lowest form at the site was taken, which needn't be the lowest in the cell. Where hops were searched, it then settled, step by step, into any lower minimum that it reaches with its electrons kept, either over less than 0.2 eV or, if that minimum is no hop away, by a way no higher than its lowest hop. Values are for the settled form unless they say otherwise. H was searched throughout one sphere, of radius 3.5 Å about an O, so its forms lie at different places. At +1 it's a hydroxyl. At −1 it was searched as H⁻ on metal, and separately as a hydroxyl beside two electrons that metals trap within 4.2 Å of the H, and a level takes the lower of those in each method unless it says otherwise. That second search mostly began by drawing two metals together as the O between them made way. It had no learned potential, hops or settling, so how fast its form arises is unknown, and charge 0 wasn't started from it. A hop moves an O or H by over 1.5 Å to another site, or changes what an H is bonded to. It keeps any trapped electrons at every minimum and saddle on its way, and in r²SCAN has a barrier back of at least 0.15 eV. Its barrier is r²SCAN's highest saddle over the start, with no zero-point energy or correction for images. Where it has several, those within 0.1 eV of that one were tested too, and some lower ones, as where its prefactor is large. Its rate adds the waiting time over any of them that lengthens the wait by a quarter or more in some method. An untested one may still be the slowest. A rate is along that one way, and counts no time in any minimum but the start. A hop's end may fall further. A single hop may be undone, so these aren't the activation energies of diffusion. Climbing-image nudged elastic bands (NEBs) ran towards the likeliest neighbouring minima. A saddle was sought at each hump, and any that converged was relaxed down both sides, until saddles, or NEBs with no hump, joined the two ends, or a few rounds had run. The lowest hops found are given, with each sort of end in turn. Rates are from harmonic transition-state theory with quantum modes and no thermal expansion, times Skodje and Truhlar's tunnelling factor for a parabolic barrier. A prefactor is one saddle's rate divided by exp(−barrier/kT), so it includes the zero-point energy, which the barrier leaves out. Every method's rate has r²SCAN's prefactor, in which any other mode within 15 cm⁻¹ of zero counts as 15. The modes are the whole cell's, at the lower cutoff. Structures and charges are r²SCAN's. In, Ga and Zn count as bonded to O within 2.65, 2.35 and 2.5 Å, and to H within 2.45, 2.2 and 2.25. A bond to O is broken or made if it passes that by 0.15 Å on both sides. Coordinates are in Å from the O, the vacant site, the H or the middle of two H.", "film's_making": "The film is modelled by 8 cubic, periodic and stoichiometric cells of 162 atoms, with no surface and no hydrogen of their own. A learned potential cooled each from a melt, at 10 K/ps from 1,900 to 700 K, at no pressure. r²SCAN relaxed the cells to zero pressure, though a cube keeps a shear stress of about 1 GPa, and aged them: it put a vacancy (neutral, and +2) or a proton at each O, or a hydride beside each metal atom, relaxed, undid that and relaxed again, and kept any form that was over 0.04 eV lower with no O–O or metal–metal bond. A wider search can still find lower ones. A sputtered or ALD film isn't made so, and its structure may differ.", "known_errors": "At 34 sites r²SCAN's search was repeated with twice the effort and another seed. Of their 50 lowest barriers, 37 stayed within 0.05 eV. The rest moved by a median of 24%, and three several-fold, mostly as the defect began in another form. At the full cutoff and with opposite finite differences, 12 hops' r²SCAN prefactors moved by 0.08 of a decade (root mean square; 20%), but the harmonic approximation itself wasn't tested. Converged again in cells eight times as large, in r²SCAN at the lower cutoff, 61 barriers moved by 0.10 eV (root mean square; 12% of their mean), and most where the defect rearranges the film widely. Nine more had saddles whose filled level lay over r²SCAN's conduction edge or within 0.3 eV of it, and at least four of those ionised. Even with their electrons kept at the defect, the nine fell by 25% on average (17% in HSE06 at those structures), and two by over 75%. At the same structures, 31 r²SCAN barriers differed in VASP by 0.05 eV (root mean square; 6%). Against the RPA at the same structures, 36 barriers of defects with H were on average 12% lower in r²SCAN, and 7 to 8% in HSE06 and DD-PBE0, while HISS's scattered by 12%. For 24 of bare vacancies, the root mean square difference was 5% in HSE06 and DD-PBE0, 10% in r²SCAN and 14% in HISS. ", "lab_check": "We found no measurement of single hops in a film, or of H⁻'s, so only H⁺'s long-range diffusion was tested. For H⁺ in crystalline In₂O₃, HSE06's diffusivity at 450 °C was 6 times the measured one, within our bar of 30 times, but its activation energy was 44% (0.21 eV) too high, which misses our bar of 25%. In amorphous InGaZnO₄, HSE06's diffusivity (a geometric mean of eight cells) was off from four measured ones by a factor of 12 (from the logarithms' root mean square), within the bar of 30, being about 12 times too low at 100 °C and 19 times too high at 400. Its activation energy was 54% (0.44 eV) over the slope through those four, which misses the bar of 25%, and the other methods' were 46 to 68% over. The search was widened after the first comparison, in which HSE06 had a factor of 14 and 61%. The four are from one study, by way of a later paper's figure, of films rich in H whose ratio we took to be 1:1:1, and don't lie on one line: deuterium's slope up to 200 °C is 0.89 eV, and H's from 300 °C is 1.29. In crystalline ZnO, where we set no bar as measured slopes disagree, HSE06's diffusivity at 300 °C was about 85 times two measured ones, which traps may lower. Models of films' anneals and transistors' drift that were built on like calculations have missed their tests against measurements.", "cell": {"atoms": "Ga36 Zn36 O90", "side_Å": 12.65, "film's_density_g/cm³": 5.17}, "site": "cell 8, site 98, an O that was chosen at random, apart from its cell's others", "charges": [{"charge": "+1", "start": {"hydrogen_is": "a hydroxyl", "hydrogen": [{"nearest_O_Å": 1.019, "next_O_Å": 1.53, "between_those_O_Å": 2.55, "nearest_O's_metals": "Ga at 1.98 Å (5 O), Zn at 1.98 Å (4 O), Zn at 2.00 Å (4 O)", "Bader_charge_e": 0.62}]}, "search": "19 relaxations at neighbouring places, 23 NEBs and 34 saddles", "hops": [{"hop": "the proton moves to another O", "saddles_on_the_way": 3, "H_moves_Å": [2.15], "film's_change": {"furthest_move": "Zn by 1.00 Å", "move_over_0.5_Å": "1 Zn and 1 O", "bonds_broken": "1 Zn–O", "bonds_made": "2 Zn–O"}, "saddle": {"its_unstable_mode_moves_most": "H", "hydrogen": [{"nearest_O_Å": 1.165, "next_O_Å": 1.25, "between_those_O_Å": 2.4, "nearest_O's_metals": "Zn at 1.97 Å (4 O), Zn at 1.97 Å (4 O), Ga at 2.00 Å (5 O)", "Bader_charge_e": 0.62}], "atoms_within_3.5_Å_of_the_moving_H_xyz": "H 0.00 0.00 0.00; O -0.42 -1.08 -0.11; O 0.17 1.23 0.15; Ga -1.55 1.67 -0.28; Ga -1.20 -1.03 1.73; Ga 1.97 1.50 -0.06; Zn -1.61 -1.01 -1.68; O -2.21 0.71 1.19; Zn 0.95 -2.40 -0.60; O 2.49 0.21 1.14; O -0.27 0.02 3.01; O -2.43 0.85 -1.73; O 2.57 -1.50 -1.44; Zn 1.71 0.12 2.88; O -0.22 -2.56 2.15; O 2.28 1.72 -1.83"}, "end": {"hydrogen_is": "a hydroxyl", "hydrogen": [{"nearest_O_Å": 0.974, "next_O_Å": 2.21, "between_those_O_Å": 3.04, "nearest_O's_metals": "Zn at 2.02 Å (4 O), Zn at 2.02 Å (4 O), Ga at 2.14 Å (5 O)", "Bader_charge_e": 0.59}]}, "end_over_the_start_eV": {"r²SCAN": 0.19, "HSE06": 0.21, "DD-PBE0": 0.23, "HISS": 0.26, "HSE06, relaxed": 0.21}, "barrier_eV": {"r²SCAN": 0.48, "HSE06": 0.5, "DD-PBE0": 0.54, "HISS": 0.59, "HSE06, relaxed": 0.5}, "barrier's_range_across_methods": {"eV": 0.11, "percent_of_their_mean": 21}, "notes": ["It has no rates, as the start or the saddle has another imaginary mode, or the saddle none."]}, {"hop": "the proton moves to another O", "saddles_on_the_way": 1, "H_moves_Å": [2.82], "film's_change": {"furthest_move": "O by 0.47 Å", "bonds_broken": "1 Ga–O"}, "saddle": {"its_unstable_mode_moves_most": "H", "hydrogen": [{"nearest_O_Å": 1.109, "next_O_Å": 1.35, "between_those_O_Å": 2.41, "nearest_O's_metals": "Ga at 1.92 Å (4 O), Zn at 2.00 Å (4 O), Zn at 2.04 Å (4 O)", "Bader_charge_e": 0.61}], "atoms_within_3.5_Å_of_the_moving_H_xyz": "H 0.00 0.00 0.00; O 0.62 -0.46 0.80; O -1.11 0.18 -0.76; Ga 0.01 -2.03 -0.12; Zn -0.21 1.10 1.73; O 1.31 1.31 -1.32; Ga -0.31 1.08 -2.14; O 0.68 -1.99 -1.82; Zn -2.72 -0.81 -0.52; Zn 2.61 -0.70 1.19; O -1.76 -2.35 0.28; O -1.88 1.92 1.32; O 1.23 2.46 1.68; Zn 1.87 2.83 -0.27; O 1.04 -3.19 0.82; O 3.35 -0.68 -0.59", "imaginary_wavenumber_cm⁻¹": 615}, "end": {"hydrogen_is": "a hydroxyl", "hydrogen": [{"nearest_O_Å": 0.994, "next_O_Å": 1.62, "between_those_O_Å": 2.61, "nearest_O's_metals": "Ga at 1.91 Å (5 O), Zn at 1.96 Å (4 O)", "Bader_charge_e": 0.61}]}, "end_over_the_start_eV": {"r²SCAN": 0.22, "HSE06": 0.22, "DD-PBE0": 0.22, "HISS": 0.21, "HSE06, relaxed": 0.22}, "barrier_eV": {"r²SCAN": 0.86, "HSE06": 0.85, "DD-PBE0": 0.86, "HISS": 0.85, "HSE06, relaxed": 0.86}, "barrier's_range_across_methods": {"eV": 0.02, "percent_of_their_mean": 2}, "zero-point_change_eV": -0.09, "rates": {"100 °C": {"prefactor_THz": 200.0, "log10_of_the_rate_per_second": {"r²SCAN": 2.7, "HSE06": 2.8, "DD-PBE0": 2.7, "HISS": 2.9, "HSE06, relaxed": 2.7}, "range_in_decades": 0.2, "H's_rate_over_D's": 2.9}, "250 °C": {"prefactor_THz": 98.0, "log10_of_the_rate_per_second": {"r²SCAN": 5.7, "HSE06": 5.8, "DD-PBE0": 5.7, "HISS": 5.8, "HSE06, relaxed": 5.7}, "range_in_decades": 0.2, "H's_rate_over_D's": 2.2}, "400 °C": {"prefactor_THz": 68.0, "log10_of_the_rate_per_second": {"r²SCAN": 7.4, "HSE06": 7.4, "DD-PBE0": 7.4, "HISS": 7.5, "HSE06, relaxed": 7.4}, "range_in_decades": 0.1, "H's_rate_over_D's": 1.9}}}, {"hop": "the proton moves to another O", "saddles_on_the_way": 3, "at_the_highest": "H turns on its O", "H_moves_Å": [3.1], "film's_change": {"furthest_move": "Zn by 0.88 Å", "move_over_0.5_Å": "1 Zn and 1 O", "bonds_broken": "1 Zn–O", "bonds_made": "2 Zn–O"}, "saddle": {"its_unstable_mode_moves_most": "H", "hydrogen": [{"nearest_O_Å": 0.963, "next_O_Å": 2.25, "between_those_O_Å": 2.87, "nearest_O's_metals": "Zn at 2.01 Å (5 O), Zn at 2.03 Å (4 O), Zn at 2.20 Å (5 O)", "Bader_charge_e": 0.57}], "atoms_within_3.5_Å_of_the_moving_H_xyz": "H 0.00 0.00 0.00; O -0.18 0.45 0.83; O 2.00 0.16 -1.01; Zn 2.02 0.39 0.91; O -0.63 -2.19 0.20; Ga -1.75 -1.19 -0.87; Zn -1.75 1.70 0.86; O -0.20 1.99 -1.69; O -2.48 0.62 -1.01; Zn -0.18 -0.05 2.80; O -0.83 -1.15 -2.45; O 2.07 -1.58 1.41; Ga 1.16 -2.71 0.29; Ga 1.55 1.56 -2.10; O 1.52 1.05 2.76; O -0.37 3.20 1.26; Ga -1.81 1.67 -2.47", "imaginary_wavenumber_cm⁻¹": 191}, "end": {"hydrogen_is": "a hydroxyl", "hydrogen": [{"nearest_O_Å": 0.984, "next_O_Å": 1.73, "between_those_O_Å": 2.47, "nearest_O's_metals": "Ga at 1.93 Å (4 O), Zn at 2.02 Å (4 O), Ga at 2.16 Å (5 O)", "Bader_charge_e": 0.6}]}, "end_over_the_start_eV": {"r²SCAN": 0.47, "HSE06": 0.48, "DD-PBE0": 0.5, "HISS": 0.53, "HSE06, relaxed": 0.48}, "barrier_eV": {"r²SCAN": 0.86, "HSE06": 0.9, "DD-PBE0": 0.94, "HISS": 0.98, "HSE06, relaxed": 0.9}, "barrier's_range_across_methods": {"eV": 0.12, "percent_of_their_mean": 13}, "zero-point_change_eV": -0.07, "rates": {"100 °C": {"prefactor_THz": 290.0, "log10_of_the_rate_per_second": {"r²SCAN": 2.8, "HSE06": 2.3, "DD-PBE0": 1.8, "HISS": 1.2, "HSE06, relaxed": 2.3}, "range_in_decades": 1.6, "H's_rate_over_D's": 1.1}, "250 °C": {"prefactor_THz": 260.0, "log10_of_the_rate_per_second": {"r²SCAN": 6.1, "HSE06": 5.7, "DD-PBE0": 5.4, "HISS": 5.0, "HSE06, relaxed": 5.7}, "range_in_decades": 1.1, "H's_rate_over_D's": 1.1}, "400 °C": {"prefactor_THz": 270.0, "log10_of_the_rate_per_second": {"r²SCAN": 8.0, "HSE06": 7.7, "DD-PBE0": 7.4, "HISS": 7.1, "HSE06, relaxed": 7.7}, "range_in_decades": 0.9, "H's_rate_over_D's": 1.1}}}]}, {"charge": "−1", "start": {"hydrogen_is": "H on metal", "hydrogen": [{"nearest_O_Å": 2.456, "its_metals": "Zn at 1.64 Å (3 O), Ga at 1.77 Å (4 O)", "Bader_charge_e": -0.45}]}, "search": "22 relaxations at neighbouring places, 13 NEBs and 19 saddles", "ionising": "It can give electrons to the conduction band, as it becomes a hydroxyl. In r²SCAN the lowest such way found has its top 1.43 eV over the start. That is only an upper bound, and has no rate, since the band lies well over its true edge at this k-point.", "hops": [{"hop": "H moves among the metals", "saddles_on_the_way": 1, "H_moves_Å": [2.82], "film's_change": {"furthest_move": "Zn by 1.17 Å", "move_over_0.5_Å": "1 Zn", "bonds_broken": "1 Zn–O"}, "saddle": {"its_unstable_mode_moves_most": "H", "hydrogen": [{"nearest_O_Å": 2.439, "its_metals": "Zn at 1.57 Å (3 O)", "Bader_charge_e": -0.38}], "atoms_within_3.5_Å_of_the_moving_H_xyz": "H 0.00 0.00 0.00; Zn 0.54 0.42 1.41; O -1.32 1.32 -1.57; Zn -1.89 -1.62 0.62; O -1.44 -1.74 -1.25; O 1.12 -1.47 1.93; O -0.67 1.77 2.13; Ga -1.88 -0.29 -2.27; O 1.65 1.50 -2.03; Ga 0.07 2.42 -1.87; O 2.68 0.72 1.30; Zn 2.92 0.96 -0.67; Ga 2.76 -1.16 1.20; O -1.96 -0.87 2.52; O 0.84 -1.62 -2.89; Ga -2.33 0.93 2.35; O 3.25 -1.11 -0.62", "imaginary_wavenumber_cm⁻¹": 264}, "end": {"hydrogen_is": "H on metal", "hydrogen": [{"nearest_O_Å": 2.373, "its_metals": "Zn at 1.61 Å (3 O), Zn at 1.83 Å (4 O)", "Bader_charge_e": -0.42}]}, "end_over_the_start_eV": {"r²SCAN": 0.77, "HSE06": 0.78, "DD-PBE0": 0.8, "HISS": 0.82, "HSE06, relaxed": 0.78}, "barrier_eV": {"r²SCAN": 0.97, "HSE06": 1.0, "DD-PBE0": 1.01, "HISS": 1.01, "HSE06, relaxed": 1.0}, "barrier's_range_across_methods": {"eV": 0.04, "percent_of_their_mean": 4}, "zero-point_change_eV": -0.05, "rates": {"100 °C": {"prefactor_THz": 29.0, "log10_of_the_rate_per_second": {"r²SCAN": 0.4, "HSE06": 0.0, "DD-PBE0": -0.1, "HISS": -0.2, "HSE06, relaxed": 0.0}, "range_in_decades": 0.6, "H's_rate_over_D's": 1.6}, "250 °C": {"prefactor_THz": 24.0, "log10_of_the_rate_per_second": {"r²SCAN": 4.1, "HSE06": 3.8, "DD-PBE0": 3.7, "HISS": 3.6, "HSE06, relaxed": 3.8}, "range_in_decades": 0.4, "H's_rate_over_D's": 1.4}, "400 °C": {"prefactor_THz": 22.0, "log10_of_the_rate_per_second": {"r²SCAN": 6.1, "HSE06": 5.9, "DD-PBE0": 5.8, "HISS": 5.8, "HSE06, relaxed": 5.9}, "range_in_decades": 0.3, "H's_rate_over_D's": 1.4}}}, {"hop": "from H on metal to a hydroxyl", "saddles_on_the_way": 1, "H_moves_Å": [2.3], "film's_change": {"furthest_move": "O by 0.61 Å", "move_over_0.5_Å": "1 O", "bonds_broken": "1 Ga–O"}, "saddle": {"its_unstable_mode_moves_most": "H", "hydrogen": [{"nearest_O_Å": 1.298, "next_O_Å": 2.61, "between_those_O_Å": 3.35, "nearest_O's_metals": "Zn at 1.92 Å (4 O), Zn at 2.01 Å (4 O), Ga at 2.01 Å (4 O)", "Bader_charge_e": 0.01}], "atoms_within_3.5_Å_of_the_moving_H_xyz": "H 0.00 0.00 0.00; O -0.48 -0.04 1.21; Zn -0.37 -0.58 -1.55; Ga -0.71 1.72 0.25; Zn -2.11 -1.12 0.74; O 2.56 -0.49 -0.13; O 0.26 -2.49 -0.75; O 0.97 2.62 0.10; O -2.36 -0.92 -1.23; Ga 1.81 -2.16 0.19; Zn 2.41 1.37 0.59; Zn 0.45 -0.44 2.84; O -2.20 2.19 -0.81; O -1.29 2.46 1.89; O 1.50 -2.28 2.00; O 0.15 -0.87 -3.34", "imaginary_wavenumber_cm⁻¹": 1309}, "end": {"hydrogen_is": "a hydroxyl", "hydrogen": [{"nearest_O_Å": 0.969, "next_O_Å": 2.6, "between_those_O_Å": 2.99, "nearest_O's_metals": "Zn at 1.87 Å (4 O), Zn at 1.97 Å (4 O)", "Bader_charge_e": 0.5}], "trapped_electrons": {"of_the_highest_filled_level": "Ga with 3 O has 20% (and gains 0.68 e), Zn with 3 O has 18% (and gains 0.39 e)", "closest_of_those_metals": "Ga–Zn at 2.54 Å, against 3.12 in the perfect film"}}, "end_over_the_start_eV": {"r²SCAN": 0.92, "HSE06": 0.89, "DD-PBE0": 0.95, "HISS": 1.04, "HSE06, relaxed": 0.89}, "barrier_eV": {"r²SCAN": 1.64, "HSE06": 1.77, "DD-PBE0": 1.87, "HISS": 2.05, "HSE06, relaxed": 1.76}, "barrier's_range_across_methods": {"eV": 0.4, "percent_of_their_mean": 22}, "zero-point_change_eV": -0.1, "rates": {"100 °C": {"prefactor_THz": 2900.0, "log10_of_the_rate_per_second": {"HSE06": -8.4, "DD-PBE0": -9.8, "HISS": -12.2, "HSE06, relaxed": -8.3}, "range_in_decades": 3.9, "H's_rate_over_D's": 4.6}, "250 °C": {"prefactor_THz": 790.0, "log10_of_the_rate_per_second": {"HSE06": -2.1, "DD-PBE0": -3.1, "HISS": -4.8, "HSE06, relaxed": -2.0}, "range_in_decades": 2.8, "H's_rate_over_D's": 2.3}, "400 °C": {"prefactor_THz": 500.0, "log10_of_the_rate_per_second": {"HSE06": 1.5, "DD-PBE0": 0.7, "HISS": -0.6, "HSE06, relaxed": 1.5}, "range_in_decades": 2.2, "H's_rate_over_D's": 1.9}}, "notes": ["At the saddle, in r²SCAN, the highest filled level lies over the conduction edge or within 0.3 eV of it, so in a larger cell the band may take its electrons."]}]}], "note_on_the_runs": "A run of rough relaxations has up to four, with the time of all and the steps of the longest.", "run_times": ["rough r²SCAN relaxations of a search, in our DFT code, 11 runs (163 atoms): 276 to 1,022 s each on 4 vCPUs (AMD EPYC, Intel Xeon).", "rough r²SCAN bands, with their saddles and descents, in our DFT code, 30 runs (163 atoms): 105 to 2,810 s each on 8 vCPUs (AMD EPYC, Intel Xeon).", "rough r²SCAN bands, with their saddles and descents, in our DFT code, 6 runs (163 atoms): 522 to 1,820 s each on 4 vCPUs (AMD EPYC).", "r²SCAN saddle search and single point, in our DFT code, 6 runs (163 atoms): 184 to 356 s each on 8 vCPUs (AMD EPYC, Intel Xeon).", "single points in HSE06, DD-PBE0, HISS, with the search for lower states, in our DFT code, 10 runs (163 atoms): 38 to 95 s each on one H100.", "HSE06 saddle search and single point, in our DFT code, 5 runs (163 atoms): 26 to 31 s each on one H100.", "r²SCAN relaxation and single point, in our DFT code, 5 runs (163 atoms): 164 to 231 s each on 8 vCPUs (AMD EPYC, Intel Xeon).", "HSE06 relaxation and single point, in our DFT code, 5 runs (163 atoms): 24 to 35 s each on one H100.", "the whole cell's rough r²SCAN force constants, by finite differences, in our DFT code, 8 runs (163 atoms): 158 to 198 s each on one H100.", "single points in r²SCAN, HSE06, DD-PBE0, HISS, with the search for lower states, in our DFT code, 2 runs (163 atoms): 44 to 67 s each on one H100."]}